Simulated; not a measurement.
{"material": "amorphous SiO₂/largely crystalline HfO₂ with an oxide layer of Rb", "family": "dipole layers between amorphous silica and largely crystalline hafnia", "design": {"dopant": "Rb", "codopant": null, "share": 50}, "added_cations_1e14_per_cm2": {"Rb": 7.26}, "method": "Learned potentials made this structure. NEP89 quenched the two films, and PET-MAD relaxed them, and then, with every mass set to 25 u, melted the middle of the stack at 5000 K, held it at 3200 K for 4.5 ps, cooled it to 1400 K in 9 ps and then to 100 K, and relaxed it. r²SCAN at 500 eV (PAW, Γ point, dipole correction) then relaxed it for up to 12 steps, towards 0.12 eV/Å. Atoms tagged 0 stayed where the potentials put them, and those tagged 2 moved as one body. The undoped stacks' and crystalline oxides' values were calculated beforehand in the DFT code, with the same PAW files. A threshold shift is the vacuum step of a blank, which is the same stack with a layer of HfO₂, less this stack's.", "check_against_measurements": "This method missed its check: for six elements, differences between mean shifts were 0.32 V off, where 0.25 was allowed and predicting no change gives 0.44. That supports a large change's direction, and not its size. The other quantities are unchecked. No measured shift was compared for Rb.", "limits": "There is no silicon channel, gate metal or fixed charge, and the layer was put at the interface by hand. The potentials have no explicit long-range electrostatics. PET-MAD's energies favour large dipoles more than r²SCAN's do, so it probably exaggerates differences between layers. The slab's free faces can set its gap. The melt's height is fixed by an assumed volume for each oxide, which the added thickness mostly repeats.", "note": "This is one small glass. Its step scatters from glass to glass by 0.6 to 1.2 V, depending on the layer, so only the mean of many is a prediction. A state's shares are as the DFT code divides it among the atoms, and another division would give other shares.", "zero_of_the_shifts": "The blank only adds HfO₂ to HfO₂, which should shift nothing, yet its vacuum step lies 0.26 ± 0.05 V from that of the stack with no layer, for an unknown cause. So the zero of these shifts is unsure by about that much, and those from the blank were mostly more negative than the measured ones.", "threshold_shift_of_all_cells_V": {"mean": -2.166, "standard_error": 0.126, "cells": 112, "mean_from_the_stack_with_no_layer": -1.906}, "r2SCAN": {"vacuum_step_hafnia_less_silica_eV": 1.456, "slab_gap_eV": 2.949, "highest_filled_state_shares": {"O": 0.94, "Si": 0.0, "Hf": 0.06, "Rb": 0.0}, "lowest_empty_state_shares": {"O": 0.6, "Si": 0.17, "Hf": 0.04, "Rb": 0.19}, "threshold_shift_V": -1.91, "largest_force_left_eV_per_angstrom": 0.092, "dopants": {"Rb": {"effective_coordination_number": 5.24, "oxygen_bond_angstrom": 2.895, "share_of_its_oxygens_on_Si": 0.75, "share_of_its_oxygens_on_Hf": 0.41}}, "Si_O_Si_bridges": 43, "oxygens_on_one_Si": 10, "O_O_bonds": 0}, "structure_from_the_learned_potentials": {"cell_angstrom": [10.5, 10.5, 30.0], "elements": "O O Si Si Si O O O Si O O Si O O Si O Si O Si Si O O O O O Si O Si O O O O Si O Si Si O O Si O O O O Si O O O O O O Si O O Si O O O O O O Si O Si O Si Si O O O Si Si O O O O O O O Hf O O Hf O Hf O Hf Hf O Hf O Hf Hf O O Hf O O O Hf O O O O O O Hf O O Hf O O Hf O O Hf O Hf O Hf O Hf Hf Hf O Hf O Hf O O O Hf O O O O O O O O O Hf O O Hf Rb Rb Rb Rb Rb O Rb Rb O O Rb O", "tags": "111000111001100110111010000111100000001000100111101011110011111010111000221111211121221112211211222122211221112111112111122122111212121122111112111111111111", "positions_angstrom": [[3.021, 10.084, 12.57], [9.412, 0.591, 10.983], [1.024, 6.55, 11.352], [5.177, 0.056, 7.071], [10.236, 8.836, 7.457], [8.065, 0.122, 8.77], [8.364, 2.096, 17.317], [4.061, 9.007, 10.358], [6.124, 0.393, 12.759], [1.141, 4.42, 7.851], [4.697, 5.555, 5.891], [9.224, 3.458, 17.457], [7.782, 2.575, 11.568], [2.021, 5.082, 5.486], [1.091, 3.98, 6.284], [2.009, 7.827, 11.677], [3.658, 10.183, 14.066], [6.965, 6.523, 7.034], [9.013, 9.969, 9.883], [4.874, 4.706, 9.739], [1.143, 6.231, 9.737], [5.476, 10.496, 8.634], [8.212, 6.621, 9.488], [4.266, 1.364, 6.672], [8.49, 2.088, 7.042], [3.159, 6.142, 6.016], [2.283, 10.496, 5.701], [4.841, 10.427, 10.086], [1.21, 5.382, 12.376], [1.404, 2.333, 10.453], [5.323, 5.91, 10.742], [9.384, 10.019, 6.661], [2.674, 8.983, 6.214], [4.204, 9.258, 6.792], [2.622, 1.268, 6.684], [8.585, 3.684, 6.698], [8.774, 4.814, 7.878], [2.877, 6.382, 7.604], [2.175, 1.135, 9.861], [6.706, 0.15, 6.465], [2.934, 7.616, 5.332], [1.292, 8.655, 7.046], [1.672, 10.151, 10.443], [8.154, 0.487, 7.192], [1.854, 2.555, 6.106], [8.214, 8.874, 10.769], [3.262, 4.711, 9.526], [3.557, 1.066, 14.883], [5.426, 3.364, 10.519], [9.471, 7.399, 7.264], [6.266, 3.102, 11.878], [7.084, 4.106, 6.107], [7.504, 6.65, 12.037], [8.762, 1.42, 12.251], [6.002, 0.017, 11.2], [5.295, 9.972, 13.79], [10.009, 3.853, 5.851], [5.543, 4.683, 8.254], [5.182, 6.748, 13.408], [9.978, 7.129, 11.488], [8.464, 7.297, 10.93], [6.346, 4.468, 12.733], [2.714, 9.206, 11.225], [2.164, 1.002, 8.244], [5.97, 6.048, 12.272], [2.068, 5.464, 8.667], [7.722, 0.396, 13.089], [3.781, 1.127, 10.283], [5.606, 1.963, 12.857], [8.352, 6.4, 7.897], [6.032, 5.204, 6.781], [10.206, 9.215, 9.038], [9.383, 3.321, 23.023], [1.877, 10.182, 22.404], [10.294, 1.783, 21.172], [9.818, 3.53, 18.996], [2.32, 10.221, 18.907], [1.954, 3.404, 18.875], [3.32, 8.582, 22.853], [9.982, 6.808, 19.081], [7.614, 4.446, 20.947], [8.915, 8.574, 19.453], [9.962, 8.666, 24.668], [5.952, 3.592, 21.883], [1.908, 1.587, 24.329], [3.089, 1.546, 22.666], [2.836, 0.084, 16.698], [5.047, 5.706, 21.778], [4.091, 1.942, 19.365], [4.137, 3.364, 22.819], [8.695, 1.403, 22.818], [0.777, 0.086, 20.556], [2.2, 6.929, 18.762], [6.819, 4.738, 23.563], [6.038, 10.433, 21.739], [1.158, 1.16, 16.53], [9.774, 7.016, 22.782], [7.221, 7.729, 24.594], [5.945, 6.602, 23.642], [5.243, 9.216, 20.062], [9.888, 10.157, 22.528], [1.513, 3.538, 22.529], [1.989, 8.634, 24.483], [6.852, 2.226, 22.905], [2.727, 9.239, 14.988], [0.634, 6.908, 24.243], [1.731, 6.798, 22.544], [4.12, 9.128, 17.242], [6.023, 7.333, 20.65], [2.337, 1.708, 20.732], [1.9, 5.013, 24.552], [1.83, 3.033, 16.977], [3.523, 1.867, 17.363], [10.446, 3.67, 16.406], [7.706, 0.827, 18.809], [0.225, 8.643, 20.584], [8.728, 5.226, 22.784], [4.921, 1.597, 21.183], [0.798, 3.4, 20.595], [4.764, 6.716, 19.067], [1.1, 6.857, 20.503], [3.032, 5.158, 22.843], [0.52, 3.37, 24.223], [7.78, 9.489, 18.019], [8.39, 8.525, 23.189], [9.904, 1.405, 24.511], [3.585, 8.555, 19.049], [10.201, 5.149, 21.012], [7.702, 8.886, 21.004], [7.388, 10.319, 23.187], [3.41, 5.216, 18.856], [9.924, 5.196, 24.564], [3.115, 4.638, 16.887], [5.405, 8.374, 22.406], [7.43, 6.806, 22.182], [2.4, 5.101, 20.706], [3.95, 6.749, 23.904], [4.316, 0.006, 23.091], [7.576, 1.023, 20.766], [9.731, 0.01, 19.223], [8.665, 5.302, 19.441], [2.88, 8.156, 20.952], [4.709, 3.79, 19.575], [0.696, 10.255, 24.117], [6.304, 7.556, 16.595], [2.424, 2.899, 12.772], [5.708, 2.927, 16.078], [9.38, 4.685, 13.881], [9.889, 3.805, 10.192], [9.846, 1.958, 13.235], [9.284, 0.266, 15.714], [2.878, 6.514, 14.66], [5.792, 1.269, 18.57], [7.46, 6.925, 19.276], [0.261, 9.584, 13.099], [8.204, 4.727, 17.506]]}, "structure_after_r2SCAN": {"cell_angstrom": [10.5, 10.5, 30.0], "elements": "O O Si Si Si O O O Si O O Si O O Si O Si O Si Si O O O O O Si O Si O O O O Si O Si Si O O Si O O O O Si O O O O O O Si O O Si O O O O O O Si O Si O Si Si O O O Si Si O O O O O O O Hf O O Hf O Hf O Hf Hf O Hf O Hf Hf O O Hf O O O Hf O O O O O O Hf O O Hf O O Hf O O Hf O Hf O Hf O Hf Hf Hf O Hf O Hf O O O Hf O O O O O O O O O Hf O O Hf Rb Rb Rb Rb Rb O Rb Rb O O Rb O", "tags": "111000111001100110111010000111100000001000100111101011110011111010111000221111211121221112211211222122211221112111112111122122111212121122111112111111111111", "positions_angstrom": [[3.04, 10.133, 12.563], [9.407, 0.612, 10.974], [0.993, 6.578, 11.352], [5.177, 0.056, 7.071], [10.236, 8.836, 7.457], [8.065, 0.122, 8.77], [8.046, 2.283, 17.299], [3.967, 9.026, 10.315], [6.083, 0.389, 12.766], [1.141, 4.42, 7.851], [4.697, 5.555, 5.891], [8.883, 3.654, 17.49], [7.729, 2.564, 11.514], [2.021, 5.082, 5.486], [1.091, 3.98, 6.284], [1.902, 7.908, 11.681], [3.623, 10.246, 14.097], [6.965, 6.523, 7.034], [9.022, 9.979, 9.887], [4.85, 4.691, 9.724], [1.156, 6.251, 9.734], [5.476, 10.496, 8.634], [8.174, 6.637, 9.475], [4.266, 1.364, 6.672], [8.49, 2.088, 7.042], [3.159, 6.142, 6.016], [2.283, 10.496, 5.701], [4.808, 10.417, 10.082], [1.211, 5.41, 12.371], [1.432, 2.428, 10.415], [5.293, 5.913, 10.69], [9.384, 10.019, 6.661], [2.674, 8.983, 6.214], [4.204, 9.258, 6.792], [2.622, 1.268, 6.684], [8.585, 3.684, 6.698], [8.774, 4.814, 7.878], [2.877, 6.382, 7.604], [2.175, 1.192, 9.863], [6.706, 0.15, 6.465], [2.934, 7.616, 5.332], [1.292, 8.655, 7.046], [1.628, 10.243, 10.474], [8.154, 0.487, 7.192], [1.854, 2.555, 6.106], [8.222, 8.889, 10.765], [3.246, 4.687, 9.498], [3.553, 1.148, 14.878], [5.386, 3.35, 10.492], [9.471, 7.399, 7.264], [6.224, 3.099, 11.851], [7.084, 4.106, 6.107], [7.417, 6.704, 12.017], [8.715, 1.437, 12.227], [5.95, -0.038, 11.214], [5.263, 9.991, 13.824], [10.009, 3.853, 5.851], [5.543, 4.683, 8.254], [5.042, 6.722, 13.329], [9.919, 7.064, 11.472], [8.418, 7.307, 10.927], [6.315, 4.481, 12.672], [2.655, 9.264, 11.239], [2.164, 1.002, 8.244], [5.903, 6.052, 12.232], [2.068, 5.464, 8.667], [7.692, 0.409, 13.065], [3.78, 1.146, 10.263], [5.566, 1.96, 12.817], [8.352, 6.4, 7.897], [6.032, 5.204, 6.781], [10.206, 9.215, 9.038], [9.039, 3.546, 23.04], [1.534, 10.406, 22.421], [9.969, 1.996, 21.203], [9.428, 3.704, 19.04], [1.989, 10.424, 18.83], [1.559, 3.642, 18.851], [2.976, 8.807, 22.87], [9.638, 7.019, 19.097], [7.252, 4.662, 20.958], [8.57, 8.784, 19.494], [9.618, 8.89, 24.685], [5.626, 3.81, 21.952], [1.564, 1.811, 24.346], [2.745, 1.77, 22.683], [2.619, 0.289, 16.685], [4.693, 5.936, 21.798], [3.79, 2.152, 19.39], [3.793, 3.588, 22.836], [8.351, 1.627, 22.836], [0.432, 0.307, 20.59], [1.842, 7.152, 18.763], [6.475, 4.962, 23.581], [5.693, 10.641, 21.768], [0.96, 1.358, 16.29], [9.43, 7.24, 22.799], [6.877, 7.953, 24.611], [5.601, 6.826, 23.66], [4.89, 9.432, 20.072], [9.544, 10.381, 22.545], [1.169, 3.762, 22.547], [1.645, 8.858, 24.5], [6.514, 2.449, 22.959], [2.592, 9.354, 14.956], [0.29, 7.133, 24.26], [1.388, 7.022, 22.561], [3.859, 9.315, 17.256], [5.662, 7.541, 20.676], [2.003, 1.925, 20.72], [1.557, 5.237, 24.569], [1.53, 3.238, 16.963], [3.205, 2.079, 17.382], [10.119, 3.854, 16.457], [7.391, 1.045, 18.842], [-0.132, 8.863, 20.609], [8.384, 5.45, 22.801], [4.59, 1.822, 21.203], [0.453, 3.619, 20.614], [4.401, 6.917, 19.088], [0.752, 7.083, 20.521], [2.688, 5.383, 22.861], [0.176, 3.595, 24.241], [7.448, 9.705, 18.047], [8.047, 8.749, 23.206], [9.56, 1.63, 24.528], [3.243, 8.764, 19.054], [9.839, 5.364, 21.025], [7.346, 9.118, 21.021], [7.044, 10.543, 23.204], [3.029, 5.432, 18.858], [9.58, 5.42, 24.581], [2.782, 4.83, 16.855], [5.061, 8.598, 22.423], [7.082, 7.03, 22.199], [2.043, 5.324, 20.704], [3.606, 6.973, 23.921], [3.972, 0.23, 23.108], [7.233, 1.255, 20.787], [9.403, 0.23, 19.236], [8.314, 5.513, 19.468], [2.524, 8.397, 20.956], [4.334, 4.011, 19.532], [0.352, 10.48, 24.134], [6.011, 7.716, 16.723], [2.358, 2.92, 12.845], [5.453, 3.165, 16.222], [9.281, 4.695, 13.893], [9.872, 3.857, 10.27], [9.795, 2.031, 13.184], [9.048, 0.325, 15.873], [2.76, 6.635, 14.662], [5.488, 1.511, 18.576], [7.119, 7.136, 19.317], [0.299, 9.764, 13.303], [7.861, 4.924, 17.516]]}, "run_times": ["melt and quench of 2 cells with the learned potential PET-MAD, 64 runs (156 atoms): 2,021 to 5,232 s each on 4 vCPUs (AMD EPYC, Intel Xeon).", "r²SCAN relaxation, 121 runs (156 atoms): 140 to 1,164 s each on 16 vCPUs (AMD EPYC, Intel Xeon).", "HSE06 single point, 4 runs (156 atoms): 389 to 1,005 s each on 16 vCPUs (AMD EPYC, Intel Xeon)."]}